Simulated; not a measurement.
{"formula": "MoRh2Zn", "space_group": "P4/mmm", "property": "phonon-limited electrical resistivity", "method": {"name": "Harmonic phonons and their coupling to the electrons by linear response in r²SCAN, without spin–orbit coupling, and then the Boltzmann equation, whose result our own script scales to the converged plasma energy", "program": "dft", "known_error": "In our tests it gave 0.35 to 1.6 times the measured resistivities of 37 compounds, and typically 0.85 times."}, "notes": ["The mesh of phonons stands for a supercell 11 Å wide. The electrons' smearing of 0.4 eV, with which the phonons were calculated, can hide a weak charge-density wave. For the sums over the Fermi surface, the phonons and their coupling were interpolated onto a much denser mesh.", "The resistivity that is given without an axis is the inverse of the conductivity's mean over directions, the mean free path is a mean too, and the plasma energy a root mean square.", "In our tests on 20 superconductors, λ in r²SCAN was typically 1.5 times the value inferred from experiment."], "values": {"resistivity_300K_microohm_cm": 12, "resistivity_by_axis_300K_microohm_cm": {"a": 12, "c": 12}, "resistivity_rise_300K_percent_per_K": 0.36, "resistivity_77K_microohm_cm": 1.8, "resistivity_of_8nm_wire_along_best_of_three_axes_300K_microohm_cm": 19, "current_weighted_mean_free_path_300K_nm": 8.1, "drude_lifetime_300K_fs": 9.7, "electronic_thermal_conductivity_by_wiedemann_franz_300K_W_per_m_K": 62, "plasma_energy_eV": 6.5, "plasma_energy_by_axis_eV": {"a": 6.6, "c": 6.3}, "root_mean_square_fermi_speed_1e6_m_per_s": 0.63, "states_of_both_spins_at_fermi_level_per_eV_per_atom": 0.57, "electron_phonon_coupling_lambda": 0.5, "transport_electron_phonon_coupling": 0.53, "phonon_energy_below_which_half_of_the_transport_coupling_lies_meV": 17, "phonon_energy_below_which_half_of_the_resistivity_at_77K_lies_meV": 16}, "structure": {"cell": {"a": 2.808, "c": 7.069}, "sites": [["Mo", "1a", 0, 0, 0], ["Rh", "2h", 0.5, 0.5, 0.2568], ["Zn", "1b", 0, 0, 0.5]], "relaxed_in": "r²SCAN", "starting_structure": "a calculated one from the Alexandria database"}, "ground_state": {"method": "r²SCAN", "program": "dft", "energy_above_hull_meV_per_atom": 0, "magnetic_order": "none"}, "notes_on_the_results": {"notes": ["In μΩ cm, the resistivity is 1207 times the transport coupling, λ_tr, over the square of the plasma energy in eV, times 0.96 for how fully 300 K excites the phonons, and times 0.82 for the rest: the current favours the states that scatter least, and the bands change within kT of the Fermi level. The rise with temperature and the value at 77 K are by Ziman's formula, which at 77 K lay 10 to 80% above the full Boltzmann equation in our tests.", "The wire is a square one along c, the best of three directions at right angles, whose walls scatter every electron diffusely. Wires in other directions may differ: in our two tests on cubic metals, they gave up to 7% more in NiAl, and about twice as much in ReO₃.", "The mean free path isn't scaled to the converged plasma energy, and its convergence with the mesh for the Fermi surface wasn't checked. With an eighth of the points on the mesh for the Fermi surface, the resistivity comes out within 1%, and the wire's differs by under 1%. The full mesh's density of states is within 3% of the converged one. The phonons' own mesh wasn't refined. Correcting the interpolated phonons on a finer mesh of k-points moves λ by an estimated 15%, so it is rougher than usual."]}, "run_times": {"this_property": ["r²SCAN single point (4 atoms, 192 k-points): 6 s on 4 vCPUs (Intel Xeon).", "r²SCAN relaxation (4 atoms, 726 k-points, 4 steps): 8 s on 4 vCPUs (Intel Xeon).", "r²SCAN relaxation (4 atoms, 3,888 k-points, 3 steps): 11 s on 16 vCPUs (Intel Xeon).", "r²SCAN DFPT electron–phonon coupling with its ground state, Boltzmann resistivity and Eliashberg equations (4 atoms, 864 k-points, 32-point q-mesh, 16,384-point fine k- and q-mesh): 6.4 min on 60 vCPUs (Intel Xeon).", "Together these used 6.5 vCPU-hours."]}}